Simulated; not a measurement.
{"formula": "SrTe", "space_group": "Fm-3m", "property": "relaxed structure and ground state", "method": {"name": "PBEsol", "program": "dft", "in_general": "The crystal is relaxed with density functional theory in a plane-wave PAW code, using PBEsol, a GGA functional, with spin. DFT starts from a learned potential's guess (PET-MAD or PET-OMat) where that lies near the starting structure, and from the starting structure too where the guess goes far. A few collinear magnetic orders are tried wherever a moment survives, and the relaxation keeps the starting symmetry unless such an order lowers it. All this is at 0 K, for perfectly ordered crystals, without zero-point energy, spin–orbit coupling, a Hubbard U or long-range dispersion forces.", "caveats": ["Spin–orbit coupling, which is left out, may narrow this gap. In our tests on 257 tellurides, pooled over methods from PBE and r²SCAN to hybrids and G₀W₀, it took 0.2 eV off the gap in the median, and up to 0.6."]}, "values": {"volume_Å3_per_atom": 36.04, "density_g_per_cm3": 4.96, "formation_energy_eV_per_atom": -1.742, "band_gap_eV": 1.57, "least_direct_gap_eV": 2.33, "magnetic_order": "none"}, "structure": {"cell": {"a": 6.607}, "sites": [["Sr", "4a", 0, 0, 0], ["Te", "4b", 0.5, 0.5, 0.5]], "relaxed_in": "PBEsol", "starting_structure": "a calculated one from the Materials Project", "before_relaxation": {"space_group": "Fm-3m", "cell": {"a": 6.712}, "sites": [["Sr", "4a", 0, 0, 0], ["Te", "4b", 0.5, 0.5, 0.5]]}}, "notes_on_the_results": {"notes": ["Relaxed SrTe: space group Fm-3m, 2 atoms in the primitive cell, 36.04 Å³ per atom, 4.96 g/cm³", "Neighbours: Sr has 6 Te at 3.30 Å [SrTe₆ octahedron]. Te has 6 Sr at 3.30 Å.", "Formation energy: −1.742 eV per atom, from fcc Sr (space group Fm-3m) and trigonal Te (space group P3_121).", "Magnetism: no moments survive from a start with parallel spins.", "Band gap (PBEsol): 1.57 eV, indirect, from Γ to X. The least direct gap is 2.33 eV, at X. Spin–orbit coupling, which is left out, may narrow this gap. In our tests on 257 tellurides, pooled over methods from PBE and r²SCAN to hybrids and G₀W₀, it took 0.2 eV off the gap in the median, and up to 0.6."]}, "run_times": {"this_calculation": ["PBEsol single point (2 atoms, 5×5×5 k-mesh, spin-polarised): 2 s on 4 vCPUs (AMD EPYC).", "PBEsol relaxation, 2 runs (2 atoms): 2 s (5×5×5 k-mesh, 4 steps) and 5 s (8×8×8 k-mesh, 3 steps) on 4 vCPUs (Intel Xeon).", "PBEsol single point with band energies, 3 runs (2 atoms, 5×5×5 k-mesh): from 1 s (bands at 12 k-points) to 2 s (bands at 6 k-points) on 4 vCPUs, summing to 5 s.", "Together these used 56 vCPU-seconds."]}}